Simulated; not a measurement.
{"series": "RhH(CO)4* + O* → RhH(CO)3* + CO2* on Rh(111)", "what_changes": "the layer that covers the face", "about": "These values are gathered from the members' own records, and the series may have further members that aren't given here. A pair of members is compared in the methods that have both. The methods disagree on it if two put it in opposite orders, each by more than any stated margin, and it's otherwise too close to tell if one is within that margin. Signs are counted likewise. A percentage is null where the mean size is within the margin. Agreement between methods doesn't show that they're right.", "quantities": [{"quantity": "the top above the reactants, in eV", "methods_and_checks": ["Plane-wave PAW DFT. rev-vdW-DF2 made the structures and vibrations, from starts that learned potentials proposed, and r²SCAN+rVV10, optB88-vdW and RPBE are single points on those structures. optB88-vdW is close kin to rev-vdW-DF2, so their agreement shows little. RPBE has no dispersion, so it binds large fragments too weakly, to the slab and to each other. A star marks what is adsorbed. Energies are electronic, with no zero-point energy unless they say so. PET-MAD ran with D3 dispersion. A covered cell keeps its whole layer, and no barrier to getting through that is counted. Against 15 barriers of small molecules on Ru, Rh, Ir and NiAl, derived from measurements (three are those of functionals that match molecular beams, one of them RPBE), the mean absolute error was 0.41 eV (46% of the mean size) in rev-vdW-DF2, 0.50 (55%) in r²SCAN+rVV10, 0.35 (39%) in optB88-vdW and 0.16 (18%) in RPBE. On average rev-vdW-DF2 put the 7 from the gas 0.56 eV (77%) too low, the 5 splittings on the surface 0.29 eV (31%) too low and the 3 recombinations 0.28 eV (22%) too high. In rev-vdW-DF2, 29 differences between them of over 0.2 eV (0.87 on average) were 58% off, and 86% had the right sign. So rev-vdW-DF2 missed our pass mark (0.2 eV and 25%, with differences under 50% off and 85% right in sign). RPBE met it. Trends between faces are barely tested. No measured case had a halogen, a precursor or a large ligand, or was on Mo or a silicide. That check is of clean faces. Among spectators only two values were checked, water's binding among O on Ru and CO's barrier to burning among O on Rh (with 0.44 of a layer, against the measured 0.5), and the mean absolute error was 0.18 eV (20% of the mean size) in rev-vdW-DF2, 0.33 (37%) in r²SCAN+rVV10, 0.18 (21%) in optB88-vdW and 0.27 (30%) in RPBE. These are too few for a pass."], "members": [{"member": "none", "note": "On the lowest proposed path DFT couldn't converge this step's saddle, so the barrier is only an estimate, which may be too high or too low.", "rev-vdW-DF2": 1.36, "r²SCAN+rVV10": 1.51, "optB88-vdW": 1.32, "RPBE": 1.29}, {"member": "O*, 16 in the cell, or 10.2 a nm²", "note": "Its own record lists doubts.", "rev-vdW-DF2": 1.63, "r²SCAN+rVV10": 1.99, "optB88-vdW": 1.53, "RPBE": 1.4}], "agreement": {"margin": 0.05, "all methods but RPBE": {"on_each_member's_sign": {"agree": 2, "disagree": 0}, "on_each_pair's_order": {"agree": 1, "disagree": 0}}, "all methods": {"on_each_member's_sign": {"agree": 2, "disagree": 0}, "on_each_pair's_order": {"agree": 1, "disagree": 0}}, "r²SCAN+rVV10 against rev-vdW-DF2": {"on_each_member's_sign": {"agree": 2, "disagree": 0}, "on_each_pair's_order": {"agree": 1, "disagree": 0}, "mean_difference": 0.255, "mean_absolute_difference_as_percent_of_the_mean_size": 17.1, "mean_absolute_difference_in_changes_between_members_as_percent_of_their_mean_size": 77.8}, "optB88-vdW against rev-vdW-DF2": {"on_each_member's_sign": {"agree": 2, "disagree": 0}, "on_each_pair's_order": {"agree": 1, "disagree": 0}, "mean_difference": -0.07, "mean_absolute_difference_as_percent_of_the_mean_size": 4.7, "mean_absolute_difference_in_changes_between_members_as_percent_of_their_mean_size": 22.2}, "RPBE against rev-vdW-DF2": {"on_each_member's_sign": {"agree": 2, "disagree": 0}, "on_each_pair's_order": {"agree": 1, "disagree": 0}, "mean_difference": -0.15, "mean_absolute_difference_as_percent_of_the_mean_size": 10.0, "mean_absolute_difference_in_changes_between_members_as_percent_of_their_mean_size": 59.3}}}]}